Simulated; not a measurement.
{"formula": "Sr2LaRhO6", "space_group": "P2_1/c", "property": "lattice thermal conductivity", "of": {"temperature_K": 300}, "method": {"name": "harmonic phonons by finite displacements in r²SCAN", "program": "Our DFT code for the forces and phonopy 4.13 for the interpolation, with our own scripts for the force constants and sums", "known_error": "In our tests of r²SCAN, 11 of 136 crystals with a measured structure had an imaginary mode, and in 7 crystals whose lowest mode was at 20i to 73i cm⁻¹, VASP's lay within 9 cm⁻¹ of it."}, "notes": ["The electrons are smeared by 0.15 eV, which weakens any anomaly that comes from the Fermi surface.", "The k-points can move a metal's low modes far: in our tests a denser mesh raised one by half in one metal, and made a large imaginary one real in another.", "The spectrum is that of this magnetic state, and weak moments that the real metal lacks could hide an instability.", "Wavevectors q are in the reciprocal axes of the conventional cell.", "The remaining notes are on the crystal's structure and ground state.", "Without a U, r²SCAN can turn an insulating oxide or halide with moments into a metal.", "r²SCAN can give a metal moments that are too large, or that the real one lacks, and can choose the wrong order."], "caution": "Some of these results are doubtful; see the notes after them.", "values": {"conductivity_W_per_m_K": null}, "structure": {"cell": {"a": 5.871, "b": 5.978, "c": 10.086, "beta": 124.35}, "sites": [["Sr", "4e", 0.2674, 0.0465, 0.7521], ["La", "2a", 0, 0, 0], ["Rh", "2d", 0.5, 0, 0.5], ["O", "4e", 0.1845, 0.0287, 0.2765], ["O", "4e", 0.2812, 0.6898, 0.0471], ["O", "4e", 0.3694, 0.2314, 0.0531]], "relaxed_in": "r²SCAN", "starting_structure": "a calculated one from the Alexandria database"}, "ground_state": {"method": "r²SCAN", "program": "our DFT code", "energy_above_hull_meV_per_atom": 47, "magnetic_order": "ferromagnetic"}, "notes_on_the_results": {"notes": ["No conductivity was calculated, since the Boltzmann equation needs every phonon to be real.", "The imaginary modes weren't calculated again with more k-points, although too few can make one where the bands are steep.", "There are imaginary modes at 2 of the 8 wavevectors that were calculated. The lowest calculated mode is 117i cm⁻¹ at q = (1/2, 1/2, 0). It has 77% of its kinetic energy on O and 15% on La. O moves furthest. So in r²SCAN the crystal would distort at 0 K, but that functional can invent such a mode in a magnetic metal. In our test it gave a stable ferromagnet (hcp Co) a mode of about 250i cm⁻¹ in two codes, where PBEsol has a real one at 266 cm⁻¹.", "The remaining notes are on the crystal's structure and ground state.", "The ground state leaves out spin–orbit coupling, which is strong on Rh, and can change or remove the moments, and with them the order and any gap."]}, "run_times": {"this_property": ["Our DFT code, r²SCAN single point, 145 runs (spin-polarised): from 37 s (20 atoms, 192 k-points) to 9.8 min (40 atoms, 96 k-points) on 16 vCPUs, summing to 6.3 h.", "phonopy, phonon spectrum and thermal properties from given force constants (20 atoms): 3 s on 4 vCPUs (AMD EPYC).", "phonopy, phonon density of states from given force constants (20 atoms): 2 s on 4 vCPUs (AMD EPYC).", "Together these used 101 vCPU-hours."]}}